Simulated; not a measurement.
{"formula": "Sr3Rh6Bi5", "space_group": "Pmmn", "property": "electric field gradients and quadrupole couplings", "method": {"name": "r²SCAN", "program": "dft", "known_error": "In our tests on 74 crystals, 83 quadrupole couplings of various elements lay typically 10% from the measured ones, and within 25% four times in five, though small ones can be far off."}, "notes": ["The gradients are for atoms at rest. Vzz is the tensor's principal value of largest size. A coupling is the size of eQVzz/h, for the isotope's tabulated quadrupole moment Q (Stone, IAEA, INDC(NDS)-0833, 2021, and for Bi arXiv:2503.19488). A site's number counts its element's sites in the structure's order. The gradients are calculated with harder PAW data than usual, which can change the gradients at elements other than Bi by about a tenth.", "Spin–orbit coupling is left out, which can move the gradients at and beside Bi. In our tests it moved some heavy elements' by next to nothing, and Bi's in Bi₂Se₃ by over half."], "caution": "Some of these results are doubtful; see the notes after them.", "structure": {"origin_choice": 2, "cell": {"a": 4.391, "b": 13.304, "c": 11.279}, "sites": [["Sr", "2a", 0.25, 0.25, 0.2419], ["Sr", "4e", 0.25, 0.584, 0.2402], ["Rh", "2b", 0.25, 0.75, 0.5034], ["Rh", "2b", 0.25, 0.75, 0.9878], ["Rh", "4e", 0.25, 0.0852, 0.4985], ["Rh", "4e", 0.25, 0.5684, 0.8767], ["Bi", "2a", 0.25, 0.25, 0.6369], ["Bi", "4e", 0.25, 0.1174, 0.9871], ["Bi", "4e", 0.25, 0.5806, 0.6381]], "relaxed_in": "r²SCAN", "starting_structure": "a calculated one from the Alexandria database"}, "values": {"sites": {"Sr1": {"Vzz_1e21_V_per_m2": -2.53, "asymmetry": 0.46, "isotope": "87Sr", "quadrupole_coupling_size_MHz": 18.7, "highest_NQR_line_MHz": 3.06}, "Sr2": {"Vzz_1e21_V_per_m2": 2.3, "asymmetry": 0.25, "isotope": "87Sr", "quadrupole_coupling_size_MHz": 17.0, "highest_NQR_line_MHz": 2.82}, "Rh1": {"Vzz_1e21_V_per_m2": -0.48, "asymmetry": 0.76}, "Rh2": {"Vzz_1e21_V_per_m2": 1.77, "asymmetry": 0.85}, "Rh3": {"Vzz_1e21_V_per_m2": -1.19, "asymmetry": 0.19}, "Rh4": {"Vzz_1e21_V_per_m2": -3.03, "asymmetry": 0.32}, "Bi1": {"Vzz_1e21_V_per_m2": 8.37, "asymmetry": 0.28, "Vzz_axis": "along a", "isotope": "209Bi", "quadrupole_coupling_size_MHz": 85.4, "highest_NQR_line_MHz": 14.1}, "Bi2": {"Vzz_1e21_V_per_m2": 30.0, "asymmetry": 0.36, "Vzz_axis": "at 63° to its shortest bond (to Rh)", "isotope": "209Bi", "quadrupole_coupling_size_MHz": 306, "highest_NQR_line_MHz": 50.5}, "Bi3": {"Vzz_1e21_V_per_m2": -12.7, "asymmetry": 0.57, "Vzz_axis": "towards a neighbouring Rh", "isotope": "209Bi", "quadrupole_coupling_size_MHz": 129, "highest_NQR_line_MHz": 21.0}}}, "ground_state": {"method": "r²SCAN", "program": "dft", "energy_above_hull_meV_per_atom": 25, "magnetic_order": "none"}, "notes_on_the_results": {"notes": ["By Löwdin's projections, Bi1's p orbital along the axis of Vzz holds 1.13 electrons, and the two across it 1.15 each on average; Bi2's p orbital along the axis of Vzz holds 1.02 electrons, and the two across it 1.15 each on average; Bi3's p orbital along the axis of Vzz holds 1.10 electrons, and the two across it 1.10 each on average. These counts move charge from anions to cations, so they compare only between sites with like neighbours, and to about 0.03 electron. In our tests an imbalance of under 0.2 electron followed the gradient poorly.", "At Sr1, Sr2, Rh1, Rh2, Rh3 and Rh4, a coarser mesh of k-points may change the gradient by up to a quarter, or by 0.04 × 10²¹ V/m² where it is small.", "Where the asymmetry is near 1, Vzz's sign and axis say little."]}, "run_times": {"this_property": ["r²SCAN single point with electric field gradients, 2 runs (28 atoms, 800 eV cutoff): 1.9 min (84 k-points) and 3.4 min (162 k-points) on 16 vCPUs (Intel Xeon).", "r²SCAN single point (28 atoms, 144 k-points): 1.8 min on 16 vCPUs (Intel Xeon).", "Together these used 1.9 vCPU-hours."]}}